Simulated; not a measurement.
{"series": "Loss of X from Sn(OH)2X2 as a radical, in the gas", "what_changes": "the ligand X", "about": "These values are gathered from the members' own records, and the series may have further members that aren't given here. A pair of members is compared in the methods that have both. The methods disagree on it if two put it in opposite orders, each by more than any stated margin, and it's otherwise too close to tell if one is within that margin. Signs are counted likewise. A percentage is null where the mean size is within the margin. Agreement between methods doesn't show that they're right.", "quantities": [{"quantity": "the reaction's enthalpy at 298 K, in kJ/mol", "methods_and_checks": ["Single points, in Gaussian bases, on PBE0-D3(BJ) structures, with shared vibrational and spin–orbit terms. CCSD(T) is in a triple-zeta basis, with MP2's correction to quadruple zeta. A member may never have been made. The check that follows covers only the members that are marked as within it. On 36 measured main-group bond enthalpies (nearly all to H, halogens or alkyls, and none of them to Ga or In), ωB97M-V is off by a mean of 10 kJ/mol (3.1%), and passes the marks that were set beforehand."], "members": [{"member": "SnMe2(OH)2 (X = Me)", "note": "It's within the check.", "ωB97M-V": 285.8, "PBE0-D3(BJ)": 275.1, "r²SCAN-D4": 253.7, "ωB97M(2)": 290.8, "CCSD(T)": 288.9}, {"member": "SnF2(OH)2 (X = F)", "note": "It's within the check.", "ωB97M-V": 460.2, "PBE0-D3(BJ)": 445.5, "r²SCAN-D4": 451.8, "ωB97M(2)": 463.9, "CCSD(T)": 466.4}, {"member": "SnCl2(OH)2 (X = Cl)", "note": "It's within the check.", "ωB97M-V": 358.9, "PBE0-D3(BJ)": 351.9, "r²SCAN-D4": 349.0, "ωB97M(2)": 361.0, "CCSD(T)": 357.3}], "agreement": {"margin": 4.0, "all methods": {"on_each_member's_sign": {"agree": 3, "disagree": 0}, "on_each_pair's_order": {"agree": 3, "disagree": 0}}, "PBE0-D3(BJ) against ωB97M-V": {"on_each_member's_sign": {"agree": 3, "disagree": 0}, "on_each_pair's_order": {"agree": 3, "disagree": 0}, "mean_difference": -10.8, "mean_absolute_difference_as_percent_of_the_mean_size": 2.9, "mean_absolute_difference_in_changes_between_members_as_percent_of_their_mean_size": 4.4}, "r²SCAN-D4 against ωB97M-V": {"on_each_member's_sign": {"agree": 3, "disagree": 0}, "on_each_pair's_order": {"agree": 3, "disagree": 0}, "mean_difference": -16.8, "mean_absolute_difference_as_percent_of_the_mean_size": 4.6, "mean_absolute_difference_in_changes_between_members_as_percent_of_their_mean_size": 13.6}, "ωB97M(2) against ωB97M-V": {"on_each_member's_sign": {"agree": 3, "disagree": 0}, "on_each_pair's_order": {"agree": 3, "disagree": 0}, "mean_difference": 3.6, "mean_absolute_difference_as_percent_of_the_mean_size": 1.0, "mean_absolute_difference_in_changes_between_members_as_percent_of_their_mean_size": 1.7}, "CCSD(T) against ωB97M-V": {"on_each_member's_sign": {"agree": 3, "disagree": 0}, "on_each_pair's_order": {"agree": 3, "disagree": 0}, "mean_difference": 2.57, "mean_absolute_difference_as_percent_of_the_mean_size": 1.0, "mean_absolute_difference_in_changes_between_members_as_percent_of_their_mean_size": 4.5}}}, {"quantity": "the length of the bond that breaks, in Å", "methods_and_checks": ["Relaxed in PBE0-D3(BJ), in the DFT code. On 33 measured gas-phase bond lengths, PBE0-D3(BJ) is off by a mean of 0.009 Å (0.5%), and passes the marks that were set beforehand."], "members": [{"member": "SnMe2(OH)2 (X = Me)", "PBE0-D3(BJ)": 2.125}, {"member": "SnF2(OH)2 (X = F)", "PBE0-D3(BJ)": 1.901}, {"member": "SnCl2(OH)2 (X = Cl)", "PBE0-D3(BJ)": 2.306}]}]}